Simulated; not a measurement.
{"formula": "GeTe", "space_group": "R3m", "property": "point defect", "of": {"defect": "Zn on Ge's site"}, "method": {"name": "DD-RSH-CAM supercell at one k-point, with the atoms relaxed from where r²SCAN+rVV10 left them after a search in PBEsol, and corrected for its size, with r²SCAN+rVV10's changes of energy in a larger supercell of 100 atoms", "program": "VASP 6.6.1, with our DFT code for the band gap and the permittivities, and pydefect 0.10.1 for the correction", "known_error": "This sort of defect wasn't checked systematically, but donors' levels deeper than 0.1 eV were 0.4 eV from measured ones on average, and anion vacancies' 0.2 eV; those tests had no larger supercell and no relaxation in the hybrid. This method failed a later check on impurities in Ge, which was that check's only host with a gap under 1 eV. It missed 3 of 7 measured levels, and we allowed at most a fifth. With each missed one put at a band edge, it was off by 30% of the gap on average, and a guess of mid-gap by 38%. That leaves out 23 more, which it hadn't settled or hadn't been run for."}, "notes": ["Charges from +2 to −2 were calculated, in a supercell of 50 atoms whose images lie 10.8 Å apart. There, at one mean-value k-point, away from Γ, VASP relaxed 27 defect structures with PBEsol, and then, with r²SCAN+rVV10, the best at each charge that the defect held. A relaxation stops, often at its first step in the second functional, once it is predicted to gain under 4 meV more in the first or 8 meV in the second, and that gain is counted. One that runs out of steps may have up to 50 meV left. The size correction (after Kumagai and Oba) uses a static permittivity of 39 to 104 by axis.", "An electron that might trap itself beside it wasn't sought. Only the nearest neighbours are listed, so longer bonds may be left out.", "The remaining notes are on the crystal's structure and ground state.", "A real form can lie above another if it is made at high pressure or temperature. DFT can also misrank two forms, as r²SCAN puts rutile above anatase, and hcp Co above bcc.", "Without spin–orbit coupling, a narrow gap in r²SCAN+rVV10 of a compound of Sb, Te, Hg or Tl can be too wide as well as too narrow."], "caution": "The crystal's structure or ground state is in some doubt; see the notes after the results.", "values": {"host_band_gap_eV": 0.56, "stable_charges": [0], "transition_levels": []}, "structure": {"cell": {"a": 4.172, "c": 10.81}, "sites": [["Ge", "3a", 0, 0, 0], ["Te", "3a", 0, 0, 0.4677]], "relaxed_in": "r²SCAN+rVV10", "starting_structure": "a calculated one from the Materials Project"}, "ground_state": {"method": "r²SCAN+rVV10", "program": "our DFT code", "energy_above_hull_meV_per_atom": 24, "magnetic_order": "none"}, "notes_on_the_results": {"notes": ["VASP then relaxed the perfect cell and three of the defect's structures in DD-RSH-CAM, on the same lattice but without dispersion forces. The perfect cell's atoms moved by up to 0.01 Å, which gained 0.01 eV, and the defect's structures were given the same moves beforehand. The valence-band top is the perfect cell's highest level, moved by r²SCAN's step from its k-point to the true top, and the gap of 0.6 eV is DD-RSH-CAM's by our DFT code. These values leave out spin–orbit coupling, which narrows the ground state's gap by 0.08 eV. DD-RSH-CAM's share of exact exchange falls from 100% at short range to 3% at long range, which is the inverse of the crystal's electronic permittivity, and is half way between at 0.4 Å.", "With r²SCAN+rVV10, VASP also relaxed the states that are stable or nearly so in a larger supercell, of 100 atoms whose images lie 14.0 Å apart, and corrected them likewise. That changed their energies by −0.11 eV at 0 and −0.03 eV at −1. DD-RSH-CAM wasn't run in that cell, and its energies at those charges are given the same changes.", "The defect is neutral at every Fermi level, with no level found in the gap. No positive state was found to be stable in the gap. No negative state was found to be stable in the gap (though the crossing (0/−1) lies only 0.07 eV inside the conduction band).", "Counting from the valence-band top, the study from r²SCAN+rVV10's energies, in HSE06's gap of 0.7 eV, has no level in the gap.", "At a charge of 0, it has 3 Te at 2.69 Å, where Ge had 6 Te at 2.81 to 3.24 Å (of which 3 Te are now 3.44 to 3.56 Å away), and lies 0.5 Å off the site.", "The defect's own relaxation in DD-RSH-CAM gained 0.02 eV at 0 and 0.01 eV at −1.", "These further numbers aren't settled. A state at a charge of −2 isn't counted, since a carrier is held only weakly or loosely, and a distortion that wasn't calculated might trap it. If it is counted, then by DD-RSH-CAM's own states, at 0, −1 and −2, the uncounted state at a charge of −2 misses being stable by 0.07 eV. The energy of so spread an electron depends on the cell. At its one k-point, the perfect crystal's lowest empty level lies 0.41 eV above the conduction-band bottom, and the electron gains up to 0.05 eV by exchange with itself.", "The functionals r²SCAN+rVV10, HSE06 and DD-RSH-CAM agree that this defect stays neutral, with no donor or acceptor level. Further charges may be stable in r²SCAN+rVV10. These results aren't independent: each hybrid starts from r²SCAN+rVV10's structures and spins and tries no other charge, and r²SCAN+rVV10 takes HSE06's band edges.", "Across a series of dopants on Ge's site in this crystal, r²SCAN+rVV10 and HSE06 agree on the trend of the levels that both give as values. Among 13 dopants, 33 pairs of those levels have the same charges and lie at least 5% of the gap apart in some functional, and both put 33 of these pairs in the same order. That leaves out any level that one of them doesn't settle, on which they may agree less. On whether a dopant can turn positive, negative, both or neither anywhere in the gap, they agree for 17 of the 21 whose stable charges both give. DD-RSH-CAM has too few of those levels to be compared.", "The remaining notes are on the crystal's structure and ground state.", "The crystal lies 24 meV per atom above another structure of this formula, one from Alexandria in space group R-3m, whose strongest bonds, judged by their lengths, form layers."]}, "run_times": {"this_property": ["Our DFT code, r²SCAN DFPT permittivity and Born charges with their ground state (2 atoms, 9×9×9 k-mesh, 18×18×18 k-mesh for the density and further k-points of its own for the field's response): 2.1 min on 4 vCPUs (Intel Xeon 6975P-C).", "Our DFT code, RPA@r²SCAN dielectric matrix at one q-point with its ground state (2 atoms, 2×2×2 k-mesh, 488 empty bands, 150 eV screening cutoff): 3 s on 4 vCPUs (AMD EPYC).", "Our DFT code, DD-RSH-CAM single point (2 atoms, 7×7×7 k-mesh): 14 s on 16 vCPUs (AMD EPYC).", "Our DFT code, DD-RSH-CAM's screened stand-in single point with band energies (2 atoms, 7×7×7 k-mesh, bands at 8 k-points): 44 s on 16 vCPUs (AMD EPYC).", "Our DFT code, r²SCAN single point, 2 runs (2 atoms): 4 s (9×9×9 k-mesh) and 7 s (196 k-points) on 4 vCPUs (Intel Xeon).", "Our DFT code, r²SCAN single point with band energies, 4 runs (2 atoms): from 4 s (432 k-points, bands at 45 k-points) to 12 s (432 k-points, bands at 249 k-points) on 4 vCPUs, summing to 24 s.", "Our DFT code, HSE06 single point with band energies (2 atoms, 7×7×7 k-mesh, bands at 8 k-points): 24 s on 16 vCPUs (AMD EPYC).", "Our DFT code, r²SCAN DFPT Γ-point phonons, permittivity and Born charges with their ground state (2 atoms, 9×9×9 k-mesh, 18×18×18 k-mesh for the density and further k-points of its own for the field's response): 2.0 min on 4 vCPUs (AMD EPYC).", "pydefect, finite-size charge corrections, 29 runs: 1 to 4 s each on 4 vCPUs, summing to 61 s.", "Its runs, timed or not, include those on the perfect crystal, and the semilocal search for the defect's structures."]}}